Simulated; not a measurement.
{"formula": "Sc3SBr7", "space_group": "P3m1", "property": "effective masses", "method": {"name": "r²SCAN+rVV10 without spin–orbit coupling or phonons, as the bare bands' conductivity masses, averaged over each edge's carriers at 300 K", "program": "The DFT code and BoltzTraP2 26.3.1", "known_error": "In our tests against HSE06 with spin–orbit coupling, r²SCAN's mean masses were 8% off for the electrons of 12 semiconductors and 13% off for the holes of nine, which were mostly too light."}, "notes": ["A carrier's mass is the harmonic mean over directions.", "The distance to the next band is the least at one k-point, among the states within 0.1 eV of the edge.", "Values are capped at 50 mₑ. A heavier mass is only rough, and the interpolation's noise can make it far too light.", "Coordinates of k are in the reciprocal axes of the conventional cell.", "The remaining notes are on the crystal's structure and ground state.", "The gap of a halide in r²SCAN+rVV10 is typically 25 to 35% too narrow, by our tests."], "caution": "Some of these results are doubtful; see the notes after them.", "values": {"electron_mass_mₑ": 2.1, "electron_masses_by_direction_mₑ": {"in the ab plane": 1.4, "along c": "over 50"}, "electron_density_of_states_mass_mₑ": 6.7, "effective_density_of_conduction_states_at_300_K_per_cm3": 4.4e+20, "conduction_bottom_at": "A", "distance_to_the_next_conduction_band_eV": 0.0, "hole_mass_mₑ": 1.6, "hole_masses_by_direction_mₑ": {"in the ab plane": 3.4, "along c": 0.81}, "hole_density_of_states_mass_mₑ": 4.0, "effective_density_of_valence_states_at_300_K_per_cm3": 2e+20, "valence_top_at": "near k = (0.09, 0.07, 0)", "distance_to_the_next_valence_band_eV": 0.0}, "structure": {"cell": {"a": 7.602, "c": 6.181}, "sites": [["Sc", "3d", 0.1591, 0.8409, 0], ["S", "1a", 0, 0, 0.2143], ["Br", "1b", "1/3", "2/3", 0.7441], ["Br", "3d", 0.4973, 0.5027, 0.2332], ["Br", "3d", 0.8356, 0.1644, 0.7447]], "relaxed_in": "r²SCAN+rVV10", "starting_structure": "a calculated one, made by putting other elements into a structure from the Materials Project or the Crystallography Open Database and relaxing it with the learned potential PET-OMat"}, "ground_state": {"method": "r²SCAN+rVV10", "program": "dft", "energy_above_hull_meV_per_atom": 23, "magnetic_order": "none"}, "notes_on_the_results": {"notes": ["Electrons, whose edge lies at A: 1.37 mₑ in the ab plane and 660 along c, with a harmonic mean of 2.06. Their density-of-states mass, with all bands and valleys, is 6.71 mₑ. Two bands meet at the edge, to within 5 meV.", "HSE06 puts the conduction bottom at Γ, so the electrons' masses may differ from these."]}, "run_times": {"this_property": ["r²SCAN+rVV10 single point with band energies, 3 runs (11 atoms, 36 k-points): from 18 s (bands at 2 k-points) to 26 s (bands at 27 k-points) on 4 vCPUs (Intel Xeon), summing to 68 s.", "r²SCAN+rVV10 single point with band energies, 4 runs (11 atoms, 36 k-points): from 9 s (bands at 249 k-points) to 29 s (bands at 320 k-points) on 16 vCPUs, summing to 81 s.", "BoltzTraP2, band interpolation and Boltzmann transport (11 atoms, 8 bands, 435 irreducible k-points): 13 s on 4 vCPUs (Intel Xeon).", "Together these used 27 vCPU-minutes."]}}